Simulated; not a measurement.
{"formula": "Mn3Cr2O8", "space_group": "C2/m", "property": "Bader charges", "method": {"name": "r²SCAN+U (U = 1.7 eV on Mn and 1 eV on Cr), with Bader's analysis of the density", "program": "our DFT code", "known_error": "In our tests on over 100 crystals, our DFT code's and VASP's mean charges of an element differed by 0.01 e in the median, and by about 0.3 e at most, in perchlorates, where our DFT code's match a calculation with all the electrons."}, "notes": ["Sites are numbered by element in the order of the structure's list, and are given only where an element's atoms differ by 0.05 e or more.", "A Bader charge is not an oxidation state: in a salt it's usually smaller, and in an alloy it also counts how the atoms share the space.", "Our own script averages the atoms' charges, and gives any maximum of the density on a bond between two like atoms of a non-metal or metalloid to those atoms.", "The remaining notes are on the crystal's structure and ground state.", "In our tests on oxides, the gap in r²SCAN with a U missed measured ones by 0.5 eV on average, and was about as often too wide as too narrow.", "r²SCAN+U can choose the wrong magnetic order, or give one to a crystal that really has none."], "caution": "The crystal's structure or ground state is in some doubt; see the notes after the results.", "values": {"mean_charges_e": {"Mn": 1.87, "Cr": 1.89, "O": -1.18}, "charges_of_unlike_sites_e": {"Mn1": 1.94, "Mn2": 1.84}, "mean_basin_volumes_Å3": {"Mn": 7.6, "Cr": 7.9, "O": 12.2}}, "structure": {"cell": {"a": 9.319, "b": 5.73, "c": 5.111, "beta": 85.35}, "sites": [["Mn", "2a", 0, 0, 0], ["Mn", "4h", 0, 0.256, 0.5], ["Cr", "4i", 0.2772, 0, 0.9873], ["O", "4i", 0.1025, 0, 0.3048], ["O", "4i", 0.3957, 0, 0.6685], ["O", "8j", 0.1351, 0.2254, 0.857]], "relaxed_in": "r²SCAN+U (U = 1.7 eV on Mn and 1 eV on Cr)", "starting_structure": "a calculated one from the Open Quantum Materials Database"}, "ground_state": {"method": "r²SCAN+U", "program": "our DFT code", "energy_above_hull_meV_per_atom": 56, "magnetic_order": "antiferromagnetic"}, "notes_on_the_results": {"notes": ["The remaining notes are on the crystal's structure and ground state.", "In its magnetic order, a distortion strains the crystal by up to 0.3% and shifts atoms by up to 0.02 Å, which is averaged out in the structure that is given."]}, "run_times": {"this_property": ["Our DFT code, r²SCAN+U single point with Bader charges (26 atoms, 168 k-points, spin-polarised): 90 s on 16 vCPUs (AMD EPYC)."]}}